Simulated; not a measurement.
{"formula": "Mg2SiO4", "space_group": "P-3m1", "property": "orbital make-up of the electronic states", "method": {"name": "r²SCAN, with Löwdin's projections of the states", "program": "our DFT code", "known_error": "In our tests on 61 crystals, our DFT code and VASP agreed within 0.05 eV on a centre and 1 point on a share nine times in ten, but another choice of orbitals often changes a share by 10 to 60% of itself, and typically moves a centre by 0.1 eV, or by 0.3 for an early metal's d and 0.7 for a metal's p."}, "notes": ["Our DFT code projects the states on free atoms' orbitals, made orthogonal by Löwdin's method, and our own script averages over energy, so counts and shares are approximate.", "A shell's centre is the mean energy of the middle 80% of its filled states, over all its element's atoms, and its marks are the means around their 10% and 90% points. Its count includes its share of the bonds, so a formally empty shell has one too.", "What a shell has below the lowest energy that is counted, as in the 2s bands of N, O and F, is left out, so its count can be short.", "Energies are from the valence-band top, and states are counted down to −12 eV. A shell may have gaps between its marks, so its centre is a mean and needn't be a level. Weight in a distant band can pull a mark far out, and the centre too.", "The shares of the highest filled and the lowest empty state are means over any states that are degenerate with them. Those within 0.3 eV can differ, since a flatter band nearby can outweigh that state.", "The remaining notes are on the crystal's structure and ground state.", "A real form can lie above another if it is made at high pressure or temperature. DFT can also misrank two forms, as r²SCAN puts rutile above anatase, and hcp Co above bcc.", "The gap in r²SCAN is typically 20 to 30% too narrow, by our tests."], "caution": "Some of these results are doubtful; see the notes after them.", "structure": {"cell": {"a": 5.939, "c": 4.777}, "sites": [["Mg", "1a", 0, 0, 0], ["Mg", "3f", 0.5, 0, 0.5], ["Si", "2d", "1/3", "2/3", 0.073], ["O", "2d", "1/3", "2/3", 0.735], ["O", "6i", 0.1884, 0.8116, 0.2233]], "relaxed_in": "r²SCAN", "starting_structure": "a calculated one from the Materials Project"}, "values": {"filled_shells": {"Si 3p": {"electrons_per_atom": 0.9, "centre_eV": -3.91, "lower_mark_eV": -4.9, "upper_mark_eV": -2.6}, "O 2p": {"electrons_per_atom": 5.3, "centre_eV": -2.27, "lower_mark_eV": -4.9, "upper_mark_eV": -0.5}}, "shares_within_0.3_eV_of_the_valence_band_top_percent": {"O 2p": 98, "the rest": 2}, "shares_within_0.3_eV_of_the_conduction_band_bottom_percent": {"O 2p": 3, "Si 3p": 1, "the rest": 96}, "shares_of_the_highest_filled_state_percent": {"O 2p": 99, "the rest": 1}, "shares_of_the_lowest_empty_state_percent": {"O 2p": 1, "Si 3p": 1, "the rest": 98}}, "ground_state": {"method": "r²SCAN", "program": "our DFT code", "energy_above_hull_meV_per_atom": 66, "magnetic_order": "none"}, "notes_on_the_results": {"notes": ["The rest of the states lies in shells that aren't named, such as most elements' outer s, or in no orbital, as between the atoms. At the conduction-band bottom it is so large that the named shells are a poor description. Most metals' empty p shells aren't projected on, so their neighbours' counts and shares take in part of that weight.", "The remaining notes are on the crystal's structure and ground state.", "The crystal lies 66 meV per atom above another structure of this formula, a measured one (COD 9014297) in space group Pnma."]}, "run_times": {"this_property": ["Our DFT code, r²SCAN single point with density of states (14 atoms, 150 k-points, 1,452-point k-mesh for the density of states): 15 s on 16 vCPUs (AMD EPYC)."]}}